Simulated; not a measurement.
{"formula": "Cs2RbCrOF5", "space_group": "Fmm2", "property": "magnetic ground state among collinear orders", "method": {"name": "r²SCAN+U (U = 1 eV on Cr)", "program": "dft", "known_error": "On oxides and halides with a U in our tests, it told rightly whether a magnet has a net moment or is an antiferromagnet in 158 of 184, missed measured ordered moments by 0.3 μB on average, and gave an order to 10 of 11 that really have none. Its competing phases and elements may have used any of our builds. Put on one zero, their energies agreed within 0.13 meV per atom in nine of ten, but about one magnetic run in fifty ended in another state."}, "notes": ["The moments are spins alone, and a site's is that within a sphere whose radius is about 0.4 of its atom's shortest bond.", "In our tests on five chlorides and bromides, the gap in r²SCAN with a U was up to 1.5 eV too narrow. We have tested no fluoride, whose gap may be several eV too narrow.", "With a U, an order of the d orbitals can distort a crystal far more than it really does."], "caution": "Some of these results are doubtful; see the notes after them.", "structure": {"cell": {"a": 9.098, "b": 9.202, "c": 9.126}, "sites": [["Cs", "8b", 0.25, 0.25, 0], ["Rb", "4a", 0, 0, 0.249], ["Cr", "4a", 0, 0, 0.7613], ["O", "4a", 0, 0, 0.9454], ["F", "4a", 0, 0, 0.5422], ["F", "8c", 0, 0.2086, 0.7496], ["F", "8d", 0.2062, 0, 0.739]], "relaxed_in": "r²SCAN+U (U = 1 eV on Cr)", "starting_structure": "a calculated one from the Alexandria database"}, "values": {"magnetic_order": "ferromagnetic", "kind_of_order_is_decided_in_this_method": false, "net_moment_μB_per_formula_unit": 2.0, "magnetisation_T": 0.12, "site_moments_μB": {"Cr": 1.62, "O": -0.14}, "list_of_orders": [{"order": "spins opposed in all of the Cr–Cr pairs at 6.44 Å and half at 6.48 Å", "energy_meV_per_magnetic_atom": -0.1}, {"order": "parallel spins", "energy_meV_per_magnetic_atom": 0}, {"order": "spins opposed in half of the Cr–Cr pairs at 6.44 Å and half at 6.48 Å", "energy_meV_per_magnetic_atom": 0.2}, {"order": "spins opposed in none of the Cr–Cr pairs at 6.44 Å and all at 6.48 Å", "energy_meV_per_magnetic_atom": 0.4}]}, "ground_state": {"method": "r²SCAN+U", "program": "dft", "energy_above_hull_meV_per_atom": 73}, "notes_on_the_results": {"notes": ["By their coarse meshes of k-points, the list's energies can be several meV off.", "The lowest orders that were compared lie within 1 meV per magnetic atom of each other, so in this method the crystal would order only below about 10 K, if at all, unless other pairs of spins couple more strongly.", "The crystal's structure is within 0.1 Å of space group I4mm.", "The crystal's relaxation began in space group I4mm with 10 atoms in the primitive cell, and didn't keep that symmetry.", "The magnetic order is undecided, since the lowest states are too close to rank with confidence. One of them has opposed spins and no net moment, and the values are for another.", "No state is clearly lower than this one, of those found from six collinear starts. The list's distances and energies, per Cr, are from rougher runs with fewer k-points, on the structure relaxed from parallel spins. With the full k-points, and relaxed only where that promised a gain, the best other state lies 0.1 meV per Cr lower. That is so slight that parallel spins are shown by convention. The gap depends on the order: in r²SCAN+U and on the same k-points, another state, with opposed spins and no net moment, has a gap that is 0.05 eV wider. In the rougher runs, an opposed order at +0.5 meV per Cr has a gap in r²SCAN+U that is 0.18 eV wider than parallel spins'. The list leaves out the state without moments, which lies at +1369.", "The electrons with a U may settle in several states, and this is the lowest that a search found in this cell. The orbitals with a U have less symmetry than the starting structure, and the atoms were free to follow. A run that starts from free atoms' orbitals, with high parallel spins, ends instead in a metal. That lies 16 meV per atom above the lowest state that a search of the orbitals finds, with both on a starting guess that a learned potential had relaxed and DFT hadn't."]}}